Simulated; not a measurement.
{"formula": "IrGe", "space_group": "Pnma", "property": "relaxed structure and ground state", "method": {"name": "optB86b-vdW", "program": "VASP 6.6.1", "in_general": "The crystal is relaxed with density functional theory in VASP, a plane-wave PAW code, using optB86b-vdW, a nonlocal van der Waals functional, with spin. DFT starts from a learned potential's guess (PET-MAD or PET-OMat) where that lies near the starting structure, and from the starting structure too where the guess goes far. A few collinear magnetic orders are tried wherever a moment survives, and the relaxation keeps the starting symmetry unless such an order lowers it. All this is at 0 K, for perfectly ordered crystals, without zero-point energy, spin–orbit coupling or a Hubbard U. VASP gives the energies, forces and stresses, and our own optimiser moves the atoms and the cell, with the stress corrected for the finite cutoff."}, "values": {"volume_Å3_per_atom": 15.76, "density_g_per_cm3": 13.95, "formation_energy_eV_per_atom": -0.298, "band_gap_eV": 0.0, "magnetic_order": "none"}, "structure": {"cell": {"a": 5.579, "b": 3.601, "c": 6.276}, "sites": [["Ir", "4c", 0.0035, 0.25, 0.2085], ["Ge", "4c", 0.1938, 0.25, 0.58]], "relaxed_in": "optB86b-vdW", "starting_structure": "a measured one from the Crystallography Open Database", "before_relaxation": {"space_group": "Pnma", "cell": {"a": 5.611, "b": 3.49, "c": 6.281}, "sites": [["Ir", "4c", 0.01, 0.25, 0.192], ["Ge", "4c", 0.185, 0.25, 0.59]]}}, "measured": ["Measured at an unlisted temperature: a = 5.611 Å, b = 3.490 Å and c = 6.281 Å (Wyckoff, Crystal Structures, volume 1, 1963; COD 9008933). The relaxed volume is 2.5% larger. In the measured cell, the relaxed fractional coordinates put every atom within 0.11 Å of its measured place."], "notes_on_the_results": {"notes": ["Relaxed IrGe: space group Pnma, 8 atoms in the primitive cell, 15.76 Å³ per atom, 13.95 g/cm³", "Neighbours: Ir has 6 Ge at 2.49 to 2.60 Å and 4 Ir (2 at 2.84 and 2 at 3.18 Å). Ge has 6 Ir at 2.49 to 2.60 Å and 2 Ge at 2.99 Å.", "Formation energy: −0.298 eV per atom, from fcc Ir (space group Fm-3m) and Ge (space group Fd-3m).", "Magnetism: no moments. No lower state came from starting with parallel spins.", "Band gap (optB86b-vdW): none, so it is a metal. The density of states at the Fermi level, averaged over about 0.1 eV, is 0.56 per eV per atom."]}, "run_times": {"this_calculation": ["VASP, optB86b-vdW single point, 4 runs (8 atoms): from 32 s (200 k-points, light settings) to 83 s (200 k-points, spin-polarised, light settings) on 16 vCPUs (AMD EPYC), summing to 3.8 min.", "The learned potential PET-OMat, finite-difference Hessian to precondition DFT's relaxation, 2 runs (8 atoms): 9 s each on 4 vCPUs (AMD EPYC).", "VASP, optB86b-vdW relaxation, 2 runs (8 atoms): 3.3 min (168 k-points, 4 steps) and 3.9 min (360 k-points, 3 steps) on 16 vCPUs.", "VASP, optB86b-vdW single point with band energies (8 atoms, 360 k-points, bands at 176 k-points): 3.4 min on 16 vCPUs (Intel Xeon).", "Together these used 3.9 vCPU-hours."]}}